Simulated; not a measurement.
{"material": "amorphous SiO₂/largely crystalline HfO₂ with an oxide layer of 50% Ce and 50% In", "family": "dipole layers between amorphous silica and largely crystalline hafnia", "design": {"dopant": "Ce", "codopant": "In", "share": 50}, "added_cations_1e14_per_cm2": {"Ce": 3.63, "In": 3.63}, "method": "Learned potentials made this structure. NEP89 quenched the two films, and PET-MAD relaxed them, and then, with every mass set to 25 u, melted the middle of the stack at 5000 K, held it at 3200 K for 4.5 ps, cooled it to 1400 K in 9 ps and then to 100 K, and relaxed it. r²SCAN at 500 eV (PAW, Γ point, dipole correction) then relaxed it for up to 12 steps, towards 0.12 eV/Å. Atoms tagged 0 stayed where the potentials put them, and those tagged 2 moved as one body. The undoped stacks' and crystalline oxides' values were calculated beforehand in the DFT code, with the same PAW files. A threshold shift is the vacuum step of a blank, which is the same stack with a layer of HfO₂, less this stack's.", "check_against_measurements": "This method missed its check: for six elements, differences between mean shifts were 0.32 V off, where 0.25 was allowed and predicting no change gives 0.44. That supports a large change's direction, and not its size. The other quantities are unchecked. No measured shift was compared for Ce. No measured shift was compared for In.", "limits": "There is no silicon channel, gate metal or fixed charge, and the layer was put at the interface by hand. The potentials have no explicit long-range electrostatics. PET-MAD's energies favour large dipoles more than r²SCAN's do, so it probably exaggerates differences between layers. The slab's free faces can set its gap. The melt's height is fixed by an assumed volume for each oxide, which the added thickness mostly repeats.", "note": "This is one small glass. Its step scatters from glass to glass by 0.6 to 1.2 V, depending on the layer, so only the mean of many is a prediction. A state's shares are as the DFT code divides it among the atoms, and another division would give other shares.", "zero_of_the_shifts": "The blank only adds HfO₂ to HfO₂, which should shift nothing, yet its vacuum step lies 0.26 ± 0.05 V from that of the stack with no layer, for an unknown cause. So the zero of these shifts is unsure by about that much, and those from the blank were mostly more negative than the measured ones.", "threshold_shift_of_all_cells_V": {"mean": -0.339, "standard_error": 0.061, "cells": 121, "mean_from_the_stack_with_no_layer": -0.083}, "left_out_of_the_mean_because": "the gap was under 0.2 eV", "r2SCAN": {"vacuum_step_hafnia_less_silica_eV": 0.262, "slab_gap_eV": 0.051, "highest_filled_state_shares": {"Si": 0.0, "O": 0.95, "Hf": 0.04, "Ce": 0.0, "In": 0.0}, "lowest_empty_state_shares": {"Si": 0.0, "O": 0.03, "Hf": 0.0, "Ce": 0.97, "In": 0.0}, "threshold_shift_V": -2.046, "largest_force_left_eV_per_angstrom": 0.099, "dopants": {"Ce": {"effective_coordination_number": 3.45, "oxygen_bond_angstrom": 2.115, "share_of_its_oxygens_on_Si": 0.12, "share_of_its_oxygens_on_Hf": 1.0}, "In": {"effective_coordination_number": 4.46, "oxygen_bond_angstrom": 2.102, "share_of_its_oxygens_on_Si": 0.6, "share_of_its_oxygens_on_Hf": 0.47}}, "Si_O_Si_bridges": 40, "oxygens_on_one_Si": 16, "O_O_bonds": 0}, "structure_from_the_learned_potentials": {"cell_angstrom": [10.5, 10.5, 29.0], "elements": "Si Si Si O O Si O Si O O O O O Si O Si O Si O O O Si O O Si O O O O O Si Si Si O Si Si O Si O O O O Si O Si O O O O O Si Si O O O Si Si O O O Si O O Si O O O O O O O O O O Hf O Hf Hf Hf O O Hf O O O O O O Hf Hf O Hf Hf O O Hf Hf O O Hf Hf Hf O O O Hf O Hf O Hf Hf O O O O O Hf O O Hf O O O O O O O O O O Hf O O O O O Hf O O Hf O O O Hf O O O O Ce O O In O O O O Ce In O Ce O Ce O In In O", "tags": "0111111110000101010111011111001000110011111001111100000000010000100101112111222211211221122121221212212121112212111211221111212112112221212222211111111111111111111111", "positions_angstrom": [[6.223, 4.49, 6.378], [5.581, 4.652, 9.298], [9.502, 1.572, 10.506], [7.304, 2.743, 12.61], [5.96, 7.047, 15.397], [2.511, 5.102, 10.013], [1.127, 4.781, 9.18], [2.638, 5.063, 16.256], [2.537, 4.414, 11.456], [4.187, 0.811, 5.727], [7.568, 8.087, 5.829], [6.368, 3.982, 7.905], [7.666, 4.291, 5.63], [4.62, 8.845, 13.162], [9.73, 7.758, 7.31], [3.973, 1.151, 11.882], [4.166, 2.169, 7.921], [0.756, 9.507, 10.249], [9.373, 4.705, 7.564], [9.53, 1.46, 12.135], [4.805, 10.314, 12.417], [9.987, 9.15, 14.868], [4.89, 8.663, 6.182], [2.986, 4.426, 19.327], [9.693, 7.672, 12.303], [6.072, 6.132, 9.945], [8.338, 6.791, 12.208], [6.686, 9.13, 10.359], [3.679, 10.112, 8.021], [10.27, 10.38, 7.037], [7.279, 10.256, 9.263], [9.988, 9.17, 8.051], [6.169, 7.696, 6.638], [6.127, 0.39, 8.202], [5.91, 7.742, 9.74], [5.966, 3.512, 12.109], [9.416, 6.224, 5.28], [9.2, 7.764, 5.775], [0.21, 0.546, 10.095], [3.931, 4.81, 9.181], [6.161, 8.339, 13.09], [0.496, 6.885, 12.729], [3.123, 7.967, 10.849], [8.571, 9.499, 8.728], [10.389, 3.931, 8.577], [4.392, 8.204, 9.897], [7.961, 0.947, 10.197], [9.66, 3.032, 9.789], [2.339, 6.712, 10.261], [2.192, 9.291, 10.93], [9.216, 4.729, 5.934], [3.746, 9.859, 6.4], [6.428, 7.874, 8.261], [5.076, 3.48, 5.772], [2.205, 9.547, 5.86], [0.645, 10.102, 5.704], [0.906, 2.618, 6.035], [0.977, 9.071, 8.671], [0.717, 1.18, 5.232], [6.0, 3.648, 10.482], [3.995, 2.358, 6.301], [5.842, 6.102, 6.339], [2.51, 2.918, 5.909], [4.596, 0.791, 8.683], [4.745, 2.478, 12.394], [0.59, 2.769, 7.655], [10.373, 3.712, 5.358], [1.042, 4.584, 16.375], [10.183, 8.895, 5.009], [10.088, 8.634, 10.992], [4.251, 0.999, 10.254], [5.96, 4.946, 12.887], [9.856, 4.681, 22.169], [0.734, 10.055, 14.291], [6.923, 6.473, 13.691], [2.928, 6.321, 17.316], [1.108, 0.546, 22.462], [6.356, 8.454, 23.559], [2.852, 3.208, 23.561], [6.356, 9.928, 22.169], [9.338, 4.307, 17.526], [6.322, 0.122, 19.461], [6.356, 1.956, 21.976], [1.195, 0.858, 20.366], [6.166, 10.428, 17.396], [4.604, 1.911, 23.934], [1.106, 1.916, 23.934], [8.62, 1.752, 17.818], [7.596, 0.879, 16.285], [9.856, 3.21, 23.561], [2.858, 9.931, 22.175], [9.873, 4.91, 19.535], [6.353, 3.206, 23.561], [0.59, 3.275, 19.719], [1.106, 7.164, 23.935], [9.859, 8.459, 23.563], [2.872, 6.481, 19.46], [2.856, 1.958, 21.976], [6.483, 5.708, 18.198], [4.606, 0.544, 22.461], [4.604, 5.793, 22.454], [2.568, 0.07, 15.212], [6.359, 7.204, 21.972], [4.616, 6.071, 20.408], [8.102, 1.911, 23.932], [9.744, 1.586, 19.629], [7.286, 8.69, 19.502], [2.495, 2.685, 19.97], [8.107, 7.161, 23.928], [1.105, 5.798, 22.458], [6.343, 6.955, 19.753], [1.102, 4.358, 23.987], [6.82, 0.492, 14.382], [4.647, 7.896, 18.699], [0.228, 3.755, 13.341], [4.605, 4.352, 23.982], [1.716, 10.24, 18.679], [4.658, 0.18, 20.385], [9.862, 1.96, 21.977], [2.857, 8.457, 23.561], [10.138, 9.944, 18.918], [5.753, 2.185, 18.878], [4.135, 1.157, 15.499], [8.094, 0.636, 20.356], [8.104, 4.354, 23.983], [8.239, 6.049, 20.316], [9.858, 9.931, 22.174], [9.888, 6.684, 18.305], [0.99, 5.947, 20.315], [6.355, 4.678, 22.169], [4.525, 2.169, 17.09], [2.534, 1.068, 12.579], [4.608, 7.159, 23.928], [2.855, 7.208, 21.974], [9.867, 7.21, 21.975], [8.384, 5.486, 14.761], [8.105, 5.793, 22.456], [8.567, 3.363, 19.888], [2.853, 4.68, 22.172], [8.106, 0.543, 22.461], [4.608, 9.601, 23.986], [8.105, 9.603, 23.987], [1.108, 9.606, 23.991], [0.005, 2.69, 16.58], [3.108, 1.479, 18.493], [9.154, 8.84, 13.42], [1.424, 1.85, 15.332], [10.463, 7.771, 15.512], [7.13, 3.689, 18.287], [3.636, 3.845, 16.615], [3.886, 9.042, 14.576], [1.663, 5.262, 13.121], [6.435, 2.643, 16.398], [2.823, 5.629, 14.749], [3.71, 7.764, 12.341], [9.107, 2.23, 15.201], [7.417, 0.011, 12.664], [9.827, 6.036, 16.318], [8.973, 9.973, 15.799], [9.789, 8.152, 19.82], [1.729, 8.365, 19.402], [4.626, 7.958, 16.662], [2.574, 9.641, 16.914], [8.709, 3.667, 13.764], [0.717, 1.706, 13.364], [0.608, 1.399, 17.878]]}, "structure_after_r2SCAN": {"cell_angstrom": [10.5, 10.5, 29.0], "elements": "Si Si Si O O Si O Si O O O O O Si O Si O Si O O O Si O O Si O O O O O Si Si Si O Si Si O Si O O O O Si O Si O O O O O Si Si O O O Si Si O O O Si O O Si O O O O O O O O O O Hf O Hf Hf Hf O O Hf O O O O O O Hf Hf O Hf Hf O O Hf Hf O O Hf Hf Hf O O O Hf O Hf O Hf Hf O O O O O Hf O O Hf O O O O O O O O O O Hf O O O O O Hf O O Hf O O O Hf O O O O Ce O O In O O O O Ce In O Ce O Ce O In In O", "tags": "0111111110000101010111011111001000110011111001111100000000010000100101112111222211211221122121221212212121112212111211221111212112112221212222211111111111111111111111", "positions_angstrom": [[6.223, 4.49, 6.378], [5.593, 4.659, 9.294], [9.54, 1.566, 10.498], [7.475, 2.759, 12.513], [6.134, 7.039, 15.315], [2.548, 5.106, 9.964], [1.138, 4.781, 9.163], [2.957, 5.051, 16.14], [2.648, 4.402, 11.388], [4.187, 0.811, 5.727], [7.568, 8.087, 5.829], [6.368, 3.982, 7.905], [7.666, 4.291, 5.63], [4.793, 8.825, 13.073], [9.73, 7.758, 7.31], [4.123, 1.138, 11.899], [4.166, 2.169, 7.921], [0.8, 9.536, 10.236], [9.373, 4.705, 7.564], [9.608, 1.356, 12.114], [5.01, 10.307, 12.363], [10.224, 9.129, 14.818], [4.89, 8.663, 6.182], [3.377, 4.474, 19.228], [9.832, 7.64, 12.262], [6.078, 6.137, 9.956], [8.471, 6.785, 12.149], [6.71, 9.13, 10.354], [3.679, 10.112, 8.021], [10.27, 10.38, 7.037], [7.281, 10.259, 9.255], [9.988, 9.17, 8.051], [6.169, 7.696, 6.638], [6.127, 0.39, 8.202], [5.919, 7.744, 9.74], [6.099, 3.502, 12.087], [9.416, 6.224, 5.28], [9.2, 7.764, 5.775], [0.262, 0.575, 10.04], [3.957, 4.828, 9.106], [6.333, 8.318, 13.018], [0.663, 6.869, 12.613], [3.162, 7.972, 10.806], [8.571, 9.499, 8.728], [10.389, 3.931, 8.577], [4.406, 8.234, 9.824], [7.993, 0.929, 10.202], [9.665, 3.03, 9.789], [2.383, 6.716, 10.218], [2.233, 9.299, 10.912], [9.216, 4.729, 5.934], [3.746, 9.859, 6.4], [6.428, 7.874, 8.261], [5.076, 3.48, 5.772], [2.205, 9.547, 5.86], [0.645, 10.102, 5.704], [0.906, 2.618, 6.035], [0.977, 9.071, 8.671], [0.717, 1.18, 5.232], [6.028, 3.65, 10.462], [3.995, 2.358, 6.301], [5.842, 6.102, 6.339], [2.51, 2.918, 5.909], [4.596, 0.791, 8.683], [4.901, 2.454, 12.412], [0.59, 2.769, 7.655], [10.373, 3.712, 5.358], [1.365, 4.582, 16.271], [10.183, 8.895, 5.009], [10.125, 8.684, 10.988], [4.292, 1.005, 10.256], [6.1, 4.93, 12.872], [10.252, 4.737, 22.066], [0.919, 10.085, 14.236], [7.092, 6.431, 13.674], [3.247, 6.321, 17.195], [1.503, 0.602, 22.359], [6.752, 8.511, 23.456], [3.248, 3.264, 23.458], [6.752, 9.984, 22.067], [9.67, 4.337, 17.423], [6.693, 0.219, 19.4], [6.752, 2.012, 21.873], [1.595, 0.919, 20.263], [6.485, 10.584, 17.332], [5.0, 1.967, 23.831], [1.502, 1.972, 23.831], [9.042, 1.792, 17.683], [7.937, 0.93, 16.224], [10.252, 3.266, 23.458], [3.253, 9.987, 22.072], [10.259, 4.955, 19.475], [6.749, 3.263, 23.458], [0.99, 3.329, 19.579], [1.502, 7.22, 23.832], [10.255, 8.515, 23.46], [3.255, 6.518, 19.406], [3.252, 2.015, 21.873], [6.874, 5.819, 18.089], [5.002, 0.6, 22.358], [5.0, 5.849, 22.352], [2.836, 0.161, 15.082], [6.755, 7.261, 21.869], [5.017, 6.119, 20.304], [8.498, 1.968, 23.829], [10.138, 1.638, 19.554], [7.626, 8.769, 19.36], [2.898, 2.729, 19.864], [8.503, 7.218, 23.825], [1.501, 5.854, 22.355], [6.721, 7.03, 19.656], [1.498, 4.414, 23.885], [7.094, 0.506, 14.313], [4.95, 7.921, 18.585], [0.359, 3.737, 13.185], [5.0, 4.409, 23.879], [2.12, 10.284, 18.596], [5.013, 0.233, 20.277], [10.258, 2.017, 21.875], [3.253, 8.513, 23.458], [10.548, 9.996, 18.819], [6.137, 2.269, 18.781], [4.458, 1.137, 15.422], [8.499, 0.677, 20.253], [8.5, 4.41, 23.881], [8.611, 6.118, 20.21], [10.254, 9.987, 22.071], [10.279, 6.702, 18.23], [1.374, 5.989, 20.227], [6.751, 4.734, 22.066], [4.912, 2.182, 16.978], [2.719, 1.009, 12.666], [5.003, 7.216, 23.825], [3.251, 7.264, 21.871], [10.262, 7.266, 21.872], [8.593, 5.487, 14.701], [8.501, 5.849, 22.354], [8.96, 3.404, 19.778], [3.249, 4.737, 22.07], [8.502, 0.599, 22.358], [5.004, 9.657, 23.883], [8.5, 9.659, 23.884], [1.504, 9.663, 23.888], [0.323, 2.704, 16.53], [3.514, 1.522, 18.385], [9.328, 8.791, 13.412], [1.722, 1.908, 15.236], [10.768, 7.752, 15.406], [7.49, 3.788, 18.185], [3.983, 3.852, 16.482], [4.078, 9.038, 14.485], [1.816, 5.233, 13.085], [6.815, 2.705, 16.267], [3.087, 5.623, 14.625], [3.845, 7.777, 12.259], [9.462, 2.168, 15.057], [7.613, -0.093, 12.624], [10.135, 6.046, 16.255], [9.196, 9.913, 15.76], [10.159, 8.215, 19.724], [2.101, 8.399, 19.283], [4.766, 7.976, 16.565], [2.849, 9.686, 16.776], [8.857, 3.65, 13.733], [0.806, 1.685, 13.369], [1.026, 1.446, 17.786]]}, "run_times": ["melt and quench of 2 cells with the learned potential PET-MAD, 64 runs (166 atoms): 2,064 to 6,425 s each on 4 vCPUs (AMD EPYC, Intel Xeon).", "r²SCAN relaxation, 127 runs (166 atoms): 439 to 4,465 s each on 16 vCPUs (AMD EPYC, Intel Xeon).", "HSE06 single point, 4 runs (166 atoms): 802 to 1,595 s each on 16 vCPUs (AMD EPYC, Intel Xeon).", "r²SCAN relaxation, with no result as it passed its time limit: 21,604 s on 16 vCPUs (AMD EPYC)."]}